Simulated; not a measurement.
{"film": "amorphous In–Ga–Zn oxide (In:Ga:Zn = 4:1:1)", "defect": "one added H", "method": "Plane-wave PAW DFT in VASP 6.6.1, with the potentials In_d, Ga_d_GW, Zn, O and H, at 450 eV, in a periodic amorphous cell of about 72 metal atoms, made self-consistent at the one k-point (¼, ¼, ¼). Each run begins with a rough one in PBEsol, which in a charged cell gives a BRMIX warning, as it starts from neutral atoms. Every run is a single point at a structure that r²SCAN relaxed in our DFT code, in a cell that a learned potential had quenched. A defect's structure is a minimum from a search about one site. It needn't be the lowest there, nor its charge the stable one. The cell has one defect for about 100 O, and a uniform background cancels any charge. Its O are matched to the perfect film's by the least movement, which also names any vacant site, and a distance from the defect is from the nearest of that site and its H. r²SCAN and LAK are meta-GGAs, and HSE06 is a screened hybrid. A quadrupole coupling, as NMR sees it, is C_Q = eQV_zz/h, where V_zz is the largest principal value in size of the electric field gradient at the nucleus, with the atoms at rest and no spin. η is that tensor's asymmetry, from 0 to 1, and near 1 the sign of C_Q means little. Q is 2.85783 for ²H, −25.58 for ¹⁷O, 772 for ¹¹⁵In, 107 for ⁷¹Ga and 122 for ⁶⁷Zn, in mb (Pyykkö, Mol. Phys. 116, 1328, 2018), the last good to 8%. The cores are frozen, so their polarisation is left out. The atoms described are any H, any hydroxyl's O, the nearest metal to any H on metal and, where electrons are trapped, the nearby metal or pair of metals whose spheres gain most s electrons in r²SCAN. Beside an H, those must also match the metals that hold the electrons in our DFT code. If that leaves no O or no metal, the most changed one is added, which is that within 4 Å whose 1s level the defect moves most, up or down. In, Ga and Zn count as bonded to O within 2.65, 2.35 and 2.5 Å, and to H within 2.45, 2.2 and 2.25, and H to O within 1.3.", "film's_making": "The film is modelled by 7 cubic, periodic and stoichiometric cells of 174 atoms, with no surface and no hydrogen of their own. A learned potential cooled each from a melt, at 10 K/ps from 1,900 to 700 K, at no pressure. 1 more of this film's cells was dropped for beginning to crystallise. r²SCAN relaxed the cells to zero pressure, though a cube keeps a shear stress of about 1 GPa, and aged them: it put a vacancy (neutral, and +2) or a proton at each O, or a hydride beside each metal atom, relaxed, undid that and relaxed again, and kept any form that was over 0.04 eV lower with no O–O or metal–metal bond. A wider search can still find lower ones. A sputtered or ALD film isn't made so, and its structure may differ.", "known_errors": "Against PySCF's r²SCAN with all electrons in 11 small molecules, the gradients at In, Ga and Zn were on average 10 to 12% too small with the usual potentials, and 2 to 4% with semicore ones, which free the next s and p shells. With either they were about 4% too small at O, and 3% too large at H. In four cells of amorphous InGaZnO₄, semicore potentials raised In's by 10%, Ga's by 9% and Zn's by 4%. No value here is corrected for that. In five defects' cells with the usual potentials, a cutoff of 600 eV or four k-points moved an element's in r²SCAN by under 1% on average. No larger cell was tried, and no second code has repeated a film.", "lab_check": "Against seven measured couplings of Zn, Ga and O in crystalline oxides and hydroxides, r²SCAN's median miss was 20%, which misses our bar of 15%, LAK's 20% and HSE06's 18%. r²SCAN's were 20 to 26% too small at three Ga, 43% at the one Zn, and up to 17% too large at three O. With semicore potentials, which we tried afterwards, its median miss was 18%. We found none at In or H, or in a film.", "series": "Quadrupole couplings: added H atoms in amorphous In–Ga–Zn oxide (In:Ga:Zn = 4:1:1)", "cell": {"name": "cell 7, site 164", "atoms_with_no_defect": "In48 Ga12 Zn12 O102", "side_Å": 13.24, "film's_density_g/cm³": 6.37}, "charge": "−1", "hydrogen_is": "H on metal", "atoms_within_4_Å_of_the_defect_or_described_below,_by_their_numbers_in_this_cell,_xyz_in_Å": "H 174: 0.00 0.00 0.00; Zn 60: -1.65 -0.34 -0.15; In 2: 0.72 0.67 1.50; O 160: -1.93 1.17 -1.32; Ga 58: 0.09 -2.28 -1.59; O 119: 0.56 -1.47 2.33; O 107: 0.34 2.68 0.81; O 164: -1.56 -2.23 -0.78; O 97: 0.34 -0.81 -2.70; O 78: 1.56 -2.33 -0.51; O 128: -2.60 -1.06 1.43; O 96: 2.80 1.07 1.08; In 34: -0.87 3.08 -0.82; O 108: -1.55 1.22 2.69; In 8: -0.78 0.87 -3.24; O 131: 0.10 2.60 -2.64; In 12: 3.27 -1.18 -1.37; In 36: 2.21 -2.69 1.49; O 72: 1.02 1.08 3.50; O 156: 3.27 0.87 -2.05", "about_this_form": ["This form came from a search for H on metal, which usually isn't the lowest at this charge: in r²SCAN a hydroxyl beside a metal–metal bond is often lower."], "nuclei": [{"nucleus": "²H of atom 174", "is": "an H on metal", "neighbours_(and_how_many_O_each_metal_has)": "Zn at 1.69 Å (4 O), In at 1.80 Å (5 O); nearest O at 2.62 and 2.81 Å", "C_Q_MHz": {"r²SCAN": 0.065, "LAK": 0.067, "HSE06": 0.067}, "η": {"r²SCAN": 0.39, "LAK": 0.38, "HSE06": 0.4}}, {"nucleus": "¹⁷O of atom 107", "is": "the most changed O within 4 Å", "neighbours_(and_how_many_O_each_metal_has)": "In at 2.04 Å (4 O), In at 2.07 Å (5 O), In at 2.15 Å (5 O)", "from_the_defect_Å": 2.82, "in_the_perfect_film": "In at 2.00 Å (4 O), In at 2.06 Å (5 O), In at 2.15 Å (6 O)", "moved_from_there_Å": 0.34, "in_the_perfect_film_in_r²SCAN": {"C_Q_MHz": 3.91, "η": 0.48}, "C_Q_MHz": {"r²SCAN": 5.18, "LAK": 4.69, "HSE06": 5.5}, "η": {"r²SCAN": 0.43, "LAK": 0.46, "HSE06": 0.42}}, {"nucleus": "⁶⁷Zn of atom 60", "is": "the nearest metal to an H on metal", "neighbours": "O at 1.93, 1.98, 2.00 and 2.40 Å; H at 1.69 Å; nearest metal Ga at 2.92 Å", "from_the_defect_Å": 1.69, "in_the_perfect_film": "O at 1.85, 1.97, 1.98 and 2.03 Å; nearest metal Ga at 3.07 Å", "moved_from_there_Å": 0.26, "in_the_perfect_film_in_r²SCAN": {"C_Q_MHz": -26.7, "η": 0.33}, "C_Q_MHz": {"r²SCAN": -21.5, "LAK": -21.6, "HSE06": -22.1}, "η": {"r²SCAN": 0.44, "LAK": 0.49, "HSE06": 0.44}}], "other_atoms_within_4_Å": {"columns": "the atom (and its neighbours), its distance from the defect in Å, C_Q in MHz in the perfect film in r²SCAN, the same here in r²SCAN, LAK and HSE06, and η here in r²SCAN", "rows": ["In 2 (5 O and 1 H, was 6 O) 1.80 169 -296 -298 -309 0.69", "O 160 (In2GaZn, was In2Zn) 2.61 4.12 1.13 1.06 1.12 0.78", "Ga 58 (4 O) 2.78 11.4 10.8 10.9 11.1 0.47", "O 119 (In3Zn, was In3) 2.82 3.34 2.90 2.74 3.01 0.37", "O 164 (In2GaZn) 2.83 -3.11 -2.47 -2.29 -2.65 0.62", "O 97 (In2Ga) 2.84 5.21 4.67 4.26 4.95 0.66", "O 78 (In2Ga) 2.85 4.69 4.98 4.67 5.17 0.46", "O 128 (In2GaZn) 3.15 -1.91 -1.52 -1.47 -1.59 0.63", "O 96 (In3) 3.18 5.68 5.48 5.09 5.81 0.77", "In 34 (5 O) 3.30 188 117 116 123 0.93", "O 108 (In4) 3.34 -3.13 -3.39 -3.22 -3.53 0.55", "In 8 (5 O, was 4 O) 3.45 -242 126 124 133 0.74", "O 131 (In3) 3.71 4.69 4.49 3.99 4.82 0.33", "In 12 (5 O) 3.74 121 122 119 128 0.50", "In 36 (6 O) 3.79 177 146 -144 -154 1.00", "O 72 (In4) 3.80 1.65 -2.08 -1.91 -2.19 0.76", "O 156 (In3) 3.95 5.68 5.93 5.48 6.22 0.26"]}, "run_times": ["r²SCAN ground state, with core levels and field gradients, in VASP, 2 runs (174 to 175 atoms): 529 to 730 s each on 16 vCPUs (Intel Xeon).", "LAK ground state, with core levels and field gradients, in VASP (175 atoms): 908 s on 16 vCPUs (Intel Xeon).", "HSE06 ground state, with core levels and field gradients, in VASP (175 atoms): 3,621 s on 16 vCPUs (Intel Xeon)."]}